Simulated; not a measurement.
{"formula": "CsTaSBr4", "space_group": "C2", "property": "refractive index and optical absorption", "method": {"name": "r²SCAN+rVV10 by independent particles, moved to HSE06's gap, without excitons, local fields, phonons or spin–orbit coupling", "program": "dft", "known_error": "In our tests on 54 crystals with direct gaps over 1.2 eV, it missed the refractive index measured below the gap by 3% on average, while Abbe numbers were about a quarter too high, and absorption near the edge was often only half the measured."}, "notes": ["The onsets share the error of HSE06's gap. We have no test on such crystals, and in our tests on other compounds of early transition metals HSE06 was usually wider than the measured gap, mostly an edge of absorption, by 0.4 to 1.0 eV.", "Coordinates of k are in the reciprocal axes of the conventional cell.", "The remaining notes are on the crystal's structure and ground state.", "The gap of a halide in r²SCAN+rVV10 is typically 25 to 35% too narrow, by our tests."], "caution": "Some of these results are doubtful; see the notes after them.", "values": {"refractive_index_at_long_wavelengths": 2.08, "electronic_permittivity": 4.32, "refractive_index_at_589_nm": 2.18, "refractive_index_at_589_nm_by_polarisation": {"at 50° from c": 2.13, "at 30° from a": 2.17, "along b": 2.25}, "birefringence_at_long_wavelengths": 0.099, "birefringence_at_589_nm": 0.119, "abbe_number": 13, "onset_of_direct_absorption_at_1_per_μm_eV": 3.32, "onset_above_band_gap_eV": 0.25, "onset_of_direct_absorption_at_10_per_μm_eV": 3.85, "direct_absorption_at_589_nm_per_μm": 0, "efficiency_of_an_ideal_solar_cell_0.5_μm_thick_by_direct_absorption_percent": 2.0}, "structure": {"cell": {"a": 11.948, "b": 5.401, "c": 7.434, "beta": 110.2}, "sites": [["Cs", "2a", 0, 0, 0], ["Ta", "2b", 0, 0.4136, 0.5], ["S", "2b", 0, 0.0142, 0.5], ["Br", "4c", 0.1509, 0.5077, 0.3432], ["Br", "4c", 0.1601, 0.5087, 0.8203]], "relaxed_in": "r²SCAN+rVV10", "starting_structure": "a calculated one, made by putting other elements into a structure from the Materials Project or the Crystallography Open Database and relaxing it with the learned potential PET-OMat"}, "ground_state": {"method": "r²SCAN+rVV10", "program": "dft", "energy_above_hull_meV_per_atom": 26, "magnetic_order": "none"}, "notes_on_the_results": {"notes": ["Every transition is moved up by 0.72 eV, which makes the least direct gap 3.24 eV, as in HSE06. The band gap in HSE06 is 3.07 eV, and without phonons nothing is absorbed between the two.", "The transition across r²SCAN+rVV10's least direct gap, at a point near k = (1, 0.37, 0), is weak: its Kane energy 2|p|²/m is 0.01 eV, as a mean over polarisations. The first transition at that point whose mean Kane energy is 1 eV or more lies 0.76 eV higher.", "Some polarisation reaches 1 per μm at 3.28 eV, and at 3.50 eV all of them do, a spread of 0.22 eV. The first polarisation lies nearly perpendicular to the bc plane and the last along b, 90° apart.", "Up to 10 eV, the mean ε₂, smoothed by 0.1 eV, has peaks of 6.9 at 4.4 eV, 2.8 at 6.9 eV and 4.4 at 8.5 eV.", "Sunlight (AM1.5G) offers 1.5 mA/cm² above the band gap of 3.07 eV, of which a film 500 nm thick on a mirror, with no reflection at its front, absorbs 0.8 by direct transitions. With only the radiative loss of a perfect absorber with that gap, a film's efficiency would be 2.0%.", "Spin–orbit coupling, which is left out, narrows the least direct gap by 0.06 eV, and may move the onsets by as much.", "The remaining notes are on the crystal's structure and ground state.", "The crystal's strongest bonds, judged by their lengths, formed layers before its relaxation, and now form a three-dimensional network."]}, "run_times": {"this_property": ["HSE06 single point with band energies (7 atoms, 36 k-points, bands at 5 k-points): 12 s on 16 vCPUs (AMD EPYC).", "r²SCAN+rVV10 single point with independent-particle optics (7 atoms, 72 k-points, 36-point k-mesh for the optics, 73 bands, k·p interpolation between the k-points): 46 s on 4 vCPUs (Intel Xeon).", "r²SCAN+rVV10 single point with independent-particle optics (7 atoms, 72 k-points, 1 k-point for the optics, 22 empty bands): 40 s on 4 vCPUs (Intel Xeon).", "Together these used 8.9 vCPU-minutes."]}}